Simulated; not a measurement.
{"material": "amorphous Ti₀.₈Ta₀.₂O₂.₁ on Si", "family": "amorphous insulators on silicon, germanium and other cubic channels", "design": {"channel": "Si", "host": "Ti", "guest": "Ta", "share": 0.2, "nitrogen": 0}, "what": "one cell of amorphous Ti₀.₈Ta₀.₂O₂.₁", "formula": "Ta6Ti24O63", "method": "Quenched from the melt with the learned potential PET-MAD, which also gave the vibrations, and relaxed with its cell in r²SCAN (our DFT code). The gap with vibrations is from one snapshot, so its difference from the gap at rest is noisy. A gap is at Γ. It passes over one filled level for every 20 anions, and up to as many empty ones that are spread over fewer than ten atoms. Our DFT code is version 0.2.0, and VASP is version 6.6.1, in our patched build r10. PET-MAD gives forces in two ways, as the gradient of its energy and by a quicker direct prediction, which needn't agree with it. This cell was quenched with the gradient, and the glasses in the method's own check against measurements with the direct forces. The optical permittivity is from r²SCAN in VASP.", "check_against_measurements": {"summary": "This method failed its check, against internal photoemission from one group on 12 channels and photoemission from seven groups on silicon. Between channels, a change in the insulator's conduction edge over the channel's valence edge was 0.68 eV off (root mean square), where 0.5 was allowed and predicting no change gives 0.70. A change of insulator was 0.69 eV off for electrons, against 0.64, and 0.87 for holes, against 0.92. Without silica, both were about twice as far off as predicting no change. Against internal photoemission, the conduction edges of insulators other than silica lay 0.5 eV too low on silicon, on average, and 0.5 eV too high on germanium. Barriers for holes were 0.7 eV too high on average, and Al₂O₃'s and HfO₂'s on silicon 0.9 to 2.3 eV too high. Nine of the alloy channels weren't compared, SiGe among them. The channel's gap, which the barrier for electrons subtracts, is unchecked, as are the density, the permittivity and the bonds.", "properties": {}}, "caveats": ["By our own rule, a cell is partly crystallised if its cations' strongest Bragg peak is over half a perfect crystal's. Glassy ones have 0.15 to 0.4 of it, and some lie between.", "The hybrid's gaps of these glasses can miss those of real films by about 2 eV either way. Silica's is 9.9 eV against a measured 8.9 (Afanas'ev and Stesmans, 2000)."], "quench_ps": 14.1, "partly_crystallised": false, "density_g_cm3": 3.98, "optical_permittivity_zz": 4.217, "gap_ev": {"r2scan": 3.365, "hse06": 4.533, "dielectric_dependent_pbe0": 5.176, "dielectric_dependent_pbe0_with_vibrations": 4.969}, "cations": {"Ta": {"anions_around": 5.333, "median_bond_angstrom": 1.928}, "Ti": {"anions_around": 5.125, "median_bond_angstrom": 1.89}}, "largest_force_left_ev_angstrom": 0.046, "structure_from_learned_potential": {"lattice_angstrom": [[11.016, 0.0, 0.0], [0.0, 11.016, 0.0], [0.0, 0.0, 11.016]], "sites_fractional": [["O", 0.2399, 0.2865, 0.1009], ["Ta", 0.9366, 0.8568, 0.8811], ["O", 0.3419, 0.611, 0.4902], ["Ti", 0.2067, 0.255, 0.4359], ["O", 0.5115, 0.1509, 0.0228], ["O", 0.9153, 0.861, 0.0625], ["O", 0.7696, 0.8943, 0.5241], ["Ti", 0.8072, 0.2882, 0.0719], ["Ti", 0.3044, 0.6298, 0.6593], ["Ti", 0.4889, 0.1142, 0.3974], ["O", 0.1185, 0.1367, 0.3208], ["O", 0.755, 0.1039, 0.0876], ["O", 0.4199, 0.9067, 0.8719], ["Ta", 0.3327, 0.5411, 0.3285], ["O", 0.2491, 0.6797, 0.8325], ["O", 0.8528, 0.1359, 0.4481], ["O", 0.0492, 0.1903, 0.7624], ["Ti", 0.9076, 0.128, 0.8016], ["O", 0.3346, 0.2588, 0.8732], ["Ti", 0.2114, 0.2274, 0.7437], ["O", 0.5804, 0.3585, 0.8555], ["O", 0.6021, 0.9055, 0.0296], ["O", 0.5702, 0.7705, 0.4824], ["O", 0.5807, 0.2734, 0.4029], ["O", 0.9927, 0.6947, 0.8583], ["Ti", 0.6629, 0.2446, 0.7834], ["O", 0.5548, 0.0481, 0.2659], ["O", 0.6176, 0.0959, 0.5263], ["Ti", 0.9238, 0.7815, 0.2144], ["O", 0.7962, 0.2385, 0.8908], ["Ti", 0.0306, 0.4965, 0.1334], ["Ti", 0.5144, 0.5159, 0.8537], ["Ti", 0.9203, 0.0464, 0.1164], ["O", 0.7981, 0.1379, 0.6711], ["O", 0.9444, 0.9671, 0.2619], ["O", 0.7968, 0.7602, 0.3137], ["O", 0.5931, 0.8821, 0.7137], ["Ti", 0.239, 0.7836, 0.2357], ["O", 0.9444, 0.6303, 0.151], ["Ta", 0.4032, 0.0977, 0.8845], ["O", 0.2078, 0.594, 0.2253], ["O", 0.0472, 0.2876, 0.4786], ["Ta", 0.2665, 0.8274, 0.9122], ["O", 0.4224, 0.5302, 0.7219], ["O", 0.2531, 0.4042, 0.3871], ["Ti", 0.265, 0.3893, 0.9719], ["O", 0.5281, 0.6808, 0.9118], ["O", 0.2622, 0.2466, 0.5909], ["O", 0.3997, 0.4778, 0.9743], ["Ti", 0.9455, 0.2813, 0.3506], ["O", 0.7683, 0.8073, 0.8686], ["O", 0.0714, 0.0987, 0.0777], ["O", 0.449, 0.9617, 0.4799], ["O", 0.2724, 0.7769, 0.0694], ["Ti", 0.2147, 0.12, 0.1452], ["O", 0.0737, 0.7866, 0.2868], ["Ti", 0.6038, 0.9231, 0.5589], ["O", 0.3435, 0.1707, 0.3574], ["O", 0.794, 0.6173, 0.5644], ["O", 0.687, 0.3599, 0.156], ["O", 0.4687, 0.4613, 0.2644], ["Ti", 0.7264, 0.2312, 0.5055], ["O", 0.9259, 0.9563, 0.7305], ["O", 0.029, 0.9709, 0.5021], ["O", 0.3836, 0.7258, 0.3023], ["O", 0.7091, 0.3467, 0.6398], ["Ta", 0.0774, 0.5453, 0.8116], ["O", 0.1766, 0.3931, 0.8117], ["O", 0.6777, 0.5569, 0.7847], ["Ti", 0.0966, 0.9671, 0.3499], ["O", 0.6617, 0.5544, 0.365], ["Ti", 0.7822, 0.5034, 0.6821], ["Ti", 0.6017, 0.0517, 0.1076], ["O", 0.2231, 0.9562, 0.2208], ["O", 0.5515, 0.1219, 0.7892], ["Ti", 0.8823, 0.0057, 0.5625], ["O", 0.9034, 0.2114, 0.1921], ["O", 0.2791, 0.0744, 0.7649], ["O", 0.9094, 0.0323, 0.9366], ["O", 0.9316, 0.4767, 0.7596], ["O", 0.3459, 0.7854, 0.635], ["Ti", 0.7135, 0.6901, 0.4379], ["O", 0.2335, 0.8594, 0.4185], ["O", 0.0195, 0.4071, 0.2702], ["O", 0.794, 0.3482, 0.3951], ["Ti", 0.3753, 0.8036, 0.4694], ["Ti", 0.6252, 0.4065, 0.3034], ["Ta", 0.5979, 0.8264, 0.8783], ["O", 0.1325, 0.5108, 0.991], ["O", 0.3008, 0.0472, 0.02], ["O", 0.1421, 0.5818, 0.6583], ["O", 0.9167, 0.4044, 0.0472], ["O", 0.1161, 0.8955, 0.8896]]}, "structure_after_r2scan": {"lattice_angstrom": [[11.11, 0.122, 0.167], [0.122, 10.939, 0.101], [0.167, 0.101, 11.136]], "sites_fractional": [["O", 0.2404, 0.2792, 0.0933], ["Ta", 0.9372, 0.8515, 0.8854], ["O", 0.3373, 0.6139, 0.5014], ["Ti", 0.1999, 0.2584, 0.4353], ["O", 0.4923, 0.133, 0.0251], ["O", 0.9144, 0.8598, 0.0655], ["O", 0.7739, 0.8899, 0.5308], ["Ti", 0.7951, 0.2874, 0.0673], ["Ti", 0.3064, 0.6458, 0.6774], ["Ti", 0.4916, 0.1148, 0.4064], ["O", 0.1078, 0.1481, 0.3143], ["O", 0.7412, 0.1067, 0.085], ["O", 0.4345, 0.9123, 0.8796], ["Ta", 0.337, 0.5455, 0.3452], ["O", 0.2794, 0.7098, 0.837], ["O", 0.8526, 0.1273, 0.4432], ["O", 0.0538, 0.1742, 0.7669], ["Ti", 0.9084, 0.1196, 0.7975], ["O", 0.3385, 0.2588, 0.8636], ["Ti", 0.2113, 0.221, 0.7441], ["O", 0.588, 0.363, 0.8636], ["O", 0.6068, 0.8967, 0.0385], ["O", 0.576, 0.7668, 0.4862], ["O", 0.5834, 0.2709, 0.408], ["O", 0.9906, 0.6839, 0.8704], ["Ti", 0.6705, 0.2533, 0.7824], ["O", 0.5501, 0.0495, 0.2694], ["O", 0.6217, 0.0902, 0.5293], ["Ti", 0.9314, 0.7851, 0.2172], ["O", 0.7996, 0.2391, 0.8845], ["Ti", 0.011, 0.4876, 0.1207], ["Ti", 0.5132, 0.5193, 0.8551], ["Ti", 0.9101, 0.0462, 0.1103], ["O", 0.808, 0.1385, 0.6653], ["O", 0.9455, 0.974, 0.2564], ["O", 0.8011, 0.7709, 0.3152], ["O", 0.5997, 0.8735, 0.7203], ["Ti", 0.2507, 0.7835, 0.2419], ["O", 0.9468, 0.6313, 0.1604], ["Ta", 0.4148, 0.0993, 0.8722], ["O", 0.222, 0.6102, 0.2405], ["O", 0.0357, 0.2919, 0.4745], ["Ta", 0.2694, 0.8527, 0.9248], ["O", 0.4249, 0.537, 0.7248], ["O", 0.2466, 0.4066, 0.3851], ["Ti", 0.262, 0.3847, 0.9674], ["O", 0.5383, 0.6721, 0.9267], ["O", 0.2431, 0.2606, 0.5931], ["O", 0.3923, 0.4751, 0.9686], ["Ti", 0.9498, 0.2703, 0.3445], ["O", 0.7711, 0.802, 0.8751], ["O", 0.0569, 0.1024, 0.0639], ["O", 0.4565, 0.9605, 0.4855], ["O", 0.2796, 0.7874, 0.0755], ["Ti", 0.2019, 0.1136, 0.122], ["O", 0.0805, 0.7971, 0.2844], ["Ti", 0.6085, 0.916, 0.5659], ["O", 0.3411, 0.1667, 0.3863], ["O", 0.8026, 0.6136, 0.5514], ["O", 0.6769, 0.3604, 0.1547], ["O", 0.473, 0.4619, 0.2836], ["Ti", 0.7284, 0.2264, 0.5029], ["O", 0.9284, 0.948, 0.7311], ["O", 0.0317, 0.9705, 0.4969], ["O", 0.3967, 0.7282, 0.3084], ["O", 0.7071, 0.3472, 0.6358], ["Ta", 0.0611, 0.5314, 0.8158], ["O", 0.1639, 0.3808, 0.8194], ["O", 0.6708, 0.5637, 0.7666], ["Ti", 0.0964, 0.972, 0.3427], ["O", 0.6713, 0.5558, 0.3564], ["Ti", 0.7789, 0.5035, 0.6712], ["Ti", 0.5939, 0.0442, 0.1113], ["O", 0.2243, 0.9708, 0.2162], ["O", 0.5636, 0.1272, 0.7862], ["Ti", 0.8851, 0.0001, 0.5634], ["O", 0.8909, 0.2127, 0.1805], ["O", 0.2965, 0.0718, 0.7529], ["O", 0.8926, 0.0262, 0.9339], ["O", 0.9231, 0.4709, 0.7514], ["O", 0.3486, 0.7974, 0.6304], ["Ti", 0.7178, 0.6886, 0.432], ["O", 0.2418, 0.8662, 0.4084], ["O", 0.0195, 0.3949, 0.2538], ["O", 0.7932, 0.3411, 0.3883], ["Ti", 0.3814, 0.8077, 0.4683], ["Ti", 0.6304, 0.4052, 0.3071], ["Ta", 0.6023, 0.8199, 0.8874], ["O", 0.1268, 0.5061, 0.9916], ["O", 0.2802, 0.0384, 0.9924], ["O", 0.1459, 0.592, 0.6838], ["O", 0.8985, 0.4121, 0.0343], ["O", 0.1082, 0.8921, 0.8965]]}, "run_times": ["r²SCAN and HSE06 on the channel's crystal in our DFT code (8 atoms): 26 s on 16 vCPUs (Intel Xeon).", "melt and quench of the insulator on the channel with PET-MAD, 10 runs (228 atoms): 620 to 2,081 s each on 16 vCPUs (AMD EPYC, Intel Xeon).", "r²SCAN relaxation of the stack in our DFT code, 10 runs (228 atoms): 152 to 495 s each on 16 vCPUs (AMD EPYC, Intel Xeon).", "melt, quench and vibrations of the glass with PET-MAD, on its energy's gradient, 6 runs (93 atoms): 1,934 to 2,154 s each on 4 vCPUs (Intel Xeon).", "r²SCAN relaxation of the glass in our DFT code, 6 runs (93 atoms): 143 to 444 s each on 16 vCPUs (AMD EPYC, Intel Xeon).", "levels of the glass in our DFT code, once with HSE06 and twice with dielectric-dependent PBE0, 6 runs (93 atoms): 207 to 388 s each on 16 vCPUs (AMD EPYC, Intel Xeon)."]}